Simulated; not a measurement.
{"formula": "HoCr2Al20", "space_group": "Fd-3m", "property": "magnetic moments under pressure", "method": {"name": "r²SCAN, from cells of slightly less and more volume with the shape and atoms relaxed, at 0 K", "program": "our DFT code", "known_error": "In our tests of r²SCAN on three strongly magnetic metals, the net moment's fall with pressure was within 12% of the measured one in two of them, but three times too small in YFe₂, and in 29 crystals whose d ln m/d ln V was 1 or more, another meta-GGA found no magnetic order in half, and typically differed by a factor of two in the rest; none of those tests used our PAW files with 4f in the core."}, "notes": ["The remaining notes are on the crystal's structure and ground state.", "Ho is calculated as trivalent, with its 4f electrons held in the core, so their moment and levels are left out. Its PAW file is pslibrary's, regenerated with an added f projector that was set by agreement with VASP.", "r²SCAN puts the magnetic metals Cr, Fe and Co too low in energy beside many of their compounds, so one that has been made can seem unstable, most of all where that element is among its competing phases.", "r²SCAN can give a metal moments that are too large, or that the real one lacks, and can choose the wrong order."], "values": {"log_moment_slope_with_log_volume": 3.09, "hydrostatic_bulk_modulus_GPa": 93.8}, "structure": {"origin_choice": 2, "cell": {"a": 14.336}, "sites": [["Ho", "8a", 0.125, 0.125, 0.125], ["Cr", "16d", 0.5, 0.5, 0.5], ["Al", "16c", 0, 0, 0], ["Al", "48f", 0.4883, 0.125, 0.125], ["Al", "96g", 0.0585, 0.0585, 0.3261]], "relaxed_in": "r²SCAN", "starting_structure": "a calculated one from the Open Quantum Materials Database"}, "ground_state": {"method": "r²SCAN", "program": "our DFT code", "energy_above_hull_meV_per_atom": 9, "magnetic_order_without_4f_moments": "ferromagnetic"}, "notes_on_the_results": {"notes": ["With 2% less and more volume (steps of 0.02 in ln V), and the shape and atoms relaxed, in the same magnetic order, the pressure changes by +1.97 and −1.78 GPa, which is a bulk modulus of 93.8 GPa.", "The integral of the spin density's size, which is 0.22 μB per atom, changes by −6.05% when squeezed and by +6.30% when stretched, so d ln m/d ln V is 3.09. The net moment changes by −0.153 and +0.182 μB per formula unit."]}, "run_times": {"this_property": ["Our DFT code, r²SCAN relaxation in a fixed cell, 3 runs (46 atoms, 5×5×5 k-mesh, spin-polarised, 3 steps): 49 to 60 s each on 16 vCPUs (AMD EPYC), summing to 2.7 min."]}}